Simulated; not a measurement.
{"formula": "Sc6HfIn5", "space_group": "Immm", "property": "magnetic ground state among collinear orders", "method": {"name": "r²SCAN", "program": "dft", "known_error": "On metals with no moment on V to Ni or in an f shell in our tests, it told rightly whether a magnet has a net moment or is an antiferromagnet in 4 of 7, gave moments to 7 of 18 that have no magnetic order, and made weak magnets' moments several times too large. Its competing phases and elements may have used any of our builds. Put on one zero, their energies agreed within 0.13 meV per atom in nine of ten, but about one magnetic run in fifty ended in another state."}, "notes": ["The moments are spins alone, and a site's is that within a sphere whose radius is about 0.4 of its atom's shortest bond.", "A label such as Sc1 counts that element's sites, in the structure's order.", "The values with spin–orbit coupling rest on a further run, with no atom moved and the spins started along c. All the others leave it out.", "The polarisation is averaged over about 0.1 eV."], "caution": "Some of these results are doubtful; see the notes after them.", "values": {"magnetic_order": "ferromagnetic", "kind_of_order_is_decided_in_this_method": true, "net_moment_μB_per_formula_unit": 2.76, "magnetisation_T": 0.12, "site_moments_μB": {"Sc1": 0.22, "Sc2": 0.25, "Hf": 0.48}, "spin_polarisation_at_fermi_level_percent": 30, "with_spin_orbit": {"sizes_of_spin_moments_μB": {"Sc": 0.23, "Hf": 0.44}, "net_spin_moment_μB_per_formula_unit": 2.56}, "without_it_on_the_same_k_points": {"sizes_of_spin_moments_μB": {"Sc": 0.23, "Hf": 0.44}, "net_spin_moment_μB_per_formula_unit": 2.56}, "list_of_orders": [{"order": "parallel spins", "energy_meV_per_magnetic_atom": 0}, {"order": "another order (0.1 μB on Sc)", "energy_meV_per_magnetic_atom": 8.6}, {"order": "no moments", "energy_meV_per_magnetic_atom": 9.9}]}, "structure": {"cell": {"a": 4.614, "b": 8.357, "c": 14.028}, "sites": [["Sc", "4g", 0, 0.2595, 0], ["Sc", "8l", 0, 0.2466, 0.332], ["Hf", "2b", 0, 0.5, 0.5], ["In", "2c", 0.5, 0.5, 0], ["In", "4i", 0, 0, 0.1544], ["In", "4j", 0.5, 0, 0.3291]], "relaxed_in": "r²SCAN", "starting_structure": "a calculated one from the Alexandria database"}, "ground_state": {"method": "r²SCAN", "program": "dft", "energy_above_hull_meV_per_atom": 58}, "notes_on_the_results": {"notes": ["By their coarse meshes of k-points, the list's energies can be several meV off.", "DFT often gives a metal weak moments that the real one lacks, so this one's may not be real.", "This is the lowest state found from 15 collinear starts. The list's distances and energies, per magnetic atom, are from rougher runs with fewer k-points, on the structure relaxed from parallel spins. With the two compared states relaxed and with the full k-points, the best other state lies 6.2 meV per magnetic atom higher. The atoms that count as magnetic here are 2/3 of the Sc and all of the Hf."]}}